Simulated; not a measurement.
{"formula": "Fr2CeAgCl6", "space_group": "Fm-3m", "property": "refractive index and optical absorption", "method": {"name": "r²SCAN+U by independent particles, moved to HSE06's gap, without excitons, local fields, phonons or spin–orbit coupling", "program": "dft", "known_error": "We have no test on magnets, and in our tests on 54 other crystals with direct gaps over 1.2 eV, it missed the refractive index measured below the gap by 3% on average."}, "notes": ["Spin–orbit coupling, which is left out, splits a partly filled f shell, and may change the gap and this spectrum markedly.", "The onsets share the error of HSE06's gap. We have no test on such magnets, and in our tests on 44 magnetic insulators of 3d metals HSE06 missed the measured gap by 0.7 eV on average.", "The remaining notes are on the crystal's structure and ground state.", "Nearly all the compounds of Fr from which the hull is built are copies of like elements' compounds, so a missing competing phase is likelier than usual.", "In our tests on UO₂, CeO₂ and CeF₃, the gap in r²SCAN+U was about 1 to 3 eV too narrow (against the measured gaps in Chen and Kaltsoyannis, J. Phys. Chem. C 126, 11426, 2022; Lukens et al., Chemical Science, 2023; and Itoh et al., Journal of Luminescence, 2009).", "r²SCAN+U can choose the wrong magnetic order, or give one to a crystal that really has none."], "caution": "Some of these results are doubtful; see the notes after them.", "structure": {"cell": {"a": 10.973}, "sites": [["Fr", "8c", 0.25, 0.25, 0.25], ["Ag", "4a", 0, 0, 0], ["Ce", "4b", 0.5, 0.5, 0.5], ["Cl", "24e", 0.2495, 0, 0]], "relaxed_in": "r²SCAN+U (U = 1 eV on Ce)", "starting_structure": "a guess, made by putting other elements into another crystal's structure, with its cell estimated from like compounds, by learned potentials and a fit to DFT's volumes"}, "values": {"refractive_index_at_long_wavelengths": 1.67, "electronic_permittivity": 2.78, "refractive_index_at_589_nm": 1.69, "abbe_number": 56, "onset_of_direct_absorption_at_1_per_μm_eV": 5.9, "onset_above_band_gap_eV": 1.19, "onset_of_direct_absorption_at_10_per_μm_eV": 6.13, "direct_absorption_at_589_nm_per_μm": 0, "efficiency_of_an_ideal_solar_cell_0.5_μm_thick_by_direct_absorption_percent": 0.0}, "ground_state": {"method": "r²SCAN+U", "program": "dft", "energy_above_hull_meV_per_atom": 0, "magnetic_order": "ferromagnetic", "kind_of_order_is_decided_in_this_method": false}, "notes_on_the_results": {"notes": ["Every transition is moved up by 2.62 eV, which makes the least direct gap 4.71 eV, as in HSE06. That is also its band gap.", "The transition across r²SCAN+U's least direct gap, at L, is forbidden or nearly so: its Kane energy 2|p|²/m is under 0.01 eV. No transition at that point up to 3.0 eV higher has a mean Kane energy of 1 eV.", "Direct absorption that is under 1 per μm, but can still matter in a thick piece, begins at the least direct gap of 4.71 eV.", "Up to 12 eV, the mean ε₂, smoothed by 0.1 eV, has peaks of 0.60 at 6.2 eV, 1.1 at 7.7 eV and 4.5 at 9.2 eV.", "The shift exceeds the gap that it corrects, so the strength of the absorption near the edge is uncertain. Where that absorption is strong, the index is uncertain too, even at long wavelengths. In a magnet one shift for all transitions is crude, and those within an ion's own shell, which colour many such crystals, are missing. r²SCAN+U misplaces the f levels of Ce, so the transitions from or to them are unreliable.", "The remaining notes are on the crystal's structure and ground state.", "The magnetic order is undecided, since the lowest states are too close to rank with confidence. The spins lie 7.8 Å or more apart and hardly couple, so they would be paramagnetic at all but the lowest temperatures."]}, "run_times": {"this_property": ["HSE06 single point with band energies (10 atoms, 3×3×3 k-mesh, bands at 3 k-points, spin-polarised): 2.4 min on 32 vCPUs (Intel Xeon).", "r²SCAN+U single point with independent-particle optics, 2 runs (10 atoms, 128 k-points, spin-polarised): 68 s (1 k-point for the optics, 33 empty bands) and 15 min (70 empty bands, k·p interpolation between the k-points) on 4 vCPUs (Intel Xeon).", "Together these used 2.4 vCPU-hours."]}}